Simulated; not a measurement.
{"step": "Mo(N(CH3)2)4(NH)* → Mo(N(CH3)2)3(NH)* + N(CH3)2*", "face": "β-Mo₂N(001)", "about": "Part of a network of reactions for the thermal atomic layer deposition of Mo2N on itself. The slab was cut from the crystal at rev-vdW-DF2's lattice (a = 4.244, c = 7.987 Å), and is 10.3 Å thick, with its lowest 67% of atoms held and Mo and N outermost. In rev-vdW-DF2 it had the lowest surface energy of 12 endings with the film's own formula, of 8 low-index faces that aren't polar, each in its smallest cell. In rev-vdW-DF2's tests of this slab with Cl, CO and an adatom, a finer k-mesh than the energies' moved an energy of adsorption by up to 0.03 eV (1.3%), a wider cell (where the site was the same) by 0.01 eV (0.4%), and more held layers by 0.01 eV (0.6%), where the percentages are of those energies' mean size. In rev-vdW-DF2 3.5% of the bulk crystal's phonon modes are imaginary, down to 125i cm⁻¹, so it may distort, though this slab didn't. By that functional's static energies this ending would take up more N wherever the film is stable, so a lone fragment here binds to a face that would probably be partly covered. Vibrations are taken on a rigid slab, so by the reduced mass the stretch of a bond to one of its N, other than H's, can be a quarter or more too low. The film is taken to be this form of the crystal, though it may grow in another, or be amorphous.", "method": "Plane-wave PAW DFT in our DFT code. rev-vdW-DF2 made the structures and vibrations, from starts that learned potentials proposed, and r²SCAN+rVV10, optB88-vdW and RPBE are single points on those structures. optB88-vdW is close kin to rev-vdW-DF2, so their agreement shows little, and RPBE has no dispersion, so it binds large fragments too weakly. A star marks what is adsorbed. Each fragment is alone in its cell on a clean face, where a film that grows is crowded and rough. Energies are electronic, with no zero-point energy unless they say so. The slab is Mo108N54, with its lowest 108 atoms held, in a cell of 1.62 nm² by 30 Å, with a dipole correction. Its k-mesh is 2×2 shifted for structures and 2×2 shifted for energies, which are extrapolated from a Gaussian smearing of 0.2 eV. Each energy had a search for lower electronic states. rev-vdW-DF2's also tested for a magnet, and the other methods have spin only where it found one. Wavenumbers are with the slab held still, so by the reduced mass the stretch of a bond to one of its atoms is too low, by up to about half where that atom is much the lighter. Reactants and products are each at their lowest found, and apart, from runs that aren't among those timed here. Atoms count as bonded within 1.22 times the sum of their covalent radii plus 0.1 Å, and hollows of different stacking aren't told apart.", "search": "The learned potential PET-MAD began 18 scans and 40 guesses with the bonds half made, and refined the lowest, which it also tried at 24 other places. Another learned potential climbed from 32 copies of the lowest tops. DFT tried 1 of the lowest paths, and a lower one may exist. Moves between sites and conformers are taken to be faster than the step. One calculator jumped between all these structures, which is the likely cause of any warning on its trajectory's energy.", "known_errors": ["Against 15 barriers of small molecules on Ru, Rh, Ir and NiAl, derived from measurements (three are those of functionals that match molecular beams, one of them RPBE), the mean absolute error was 0.41 eV (46% of the mean size) in rev-vdW-DF2, 0.50 (55%) in r²SCAN+rVV10, 0.35 (39%) in optB88-vdW and 0.16 (18%) in RPBE. On average rev-vdW-DF2 put the 7 from the gas 0.56 eV (77%) too low, the 5 splittings on the surface 0.29 eV (31%) too low and the 3 recombinations 0.28 eV (22%) too high. In rev-vdW-DF2, 29 differences between them of over 0.2 eV (0.87 on average) were 58% off, and 86% had the right sign. So rev-vdW-DF2 missed our pass mark (0.2 eV and 25%, with differences under 50% off and 85% right in sign). RPBE met it. Trends between faces are barely tested. No measured case had a halogen, a precursor or a large ligand, or was on Mo or a silicide.", "In all 26 whole reactions that were checked against tabulated enthalpies (of metal halides, carbonyls and RuO₄), all four methods put the way from the gaseous precursor to the film too far uphill, by a mean 1.6 to 1.9 eV a molecule (47% to 57% of the mean size). Their spread doesn't show this error, and how it's shared among the steps is unknown.", "A random 162 steps were searched again on PET-MAD alone, about three times as hard and from another seed. In rev-vdW-DF2 its top was over 0.1 eV lower (about 14% of a typical barrier) in 24, and that much higher in 11. Only 10 of the lower ones were converged saddles that lead to the products, and those were at most 0.5 eV lower.", "As a test of the program alone, VASP made r²SCAN+rVV10 single points on the same structures for 1099 steps of smaller fragments without spin. Its barriers differed from our DFT code's by a mean 0.004 eV (0.6% of their mean size), and by at most 0.03."], "outcome": "The top is a saddle that was converged on DFT's forces, with a negative curvature along its mode. DFT relaxations from its two sides gave the structures before and after it. Those could stop at 0.05 eV/Å, so either may be a shelf and no true minimum.", "top_above_the_reactants_eV": {"rev-vdW-DF2": 0.3, "r²SCAN+rVV10": 0.36, "optB88-vdW": 0.28, "RPBE": 0.17, "range": "0.19 eV, 68% of their mean size (0.08 eV without RPBE)"}, "reaction_energy_eV": {"rev-vdW-DF2": -0.98, "r²SCAN+rVV10": -0.93, "optB88-vdW": -1.0, "RPBE": -1.31, "range": "0.38 eV, 36% of their mean size (0.07 eV without RPBE)", "signs": "agree"}, "rates": {"about": "By transition-state theory, at kT/h over the highest in free energy of the top and the two sides, with no tunnelling, diffusion or count of equivalent paths. Where two fragments meet, a constant is per site, and is to be multiplied by both coverages. The adsorbate's atoms vibrate harmonically on a rigid slab, with imaginary modes and those under 50 cm⁻¹ raised to that, which understates the entropy of what is loosely bound.", "°C": [200, 300, 400], "forward": {"rev-vdW-DF2_zero_point_change_to_the_top_eV": -0.02, "rev-vdW-DF2_prefactor_over_the_top_at_300_°C_per_s": "7.9e+12", "log10_rate_constant_per_s": {"rev-vdW-DF2": [9.9, 10.4, 10.8], "r²SCAN+rVV10": [9.3, 9.9, 10.4], "optB88-vdW": [10.0, 10.6, 11.0], "RPBE": [11.3, 11.6, 11.8], "range": [2.0, 1.7, 1.4], "range_without_RPBE": [0.7, 0.7, 0.6]}}, "backward": {"rev-vdW-DF2_zero_point_change_to_the_top_eV": 0.02, "rev-vdW-DF2_prefactor_over_the_top_at_300_°C_per_s": "5.7e+11", "log10_rate_constant_per_s": {"rev-vdW-DF2": [-2.1, 0.3, 2.0], "r²SCAN+rVV10": [-2.1, 0.3, 2.0], "optB88-vdW": [-2.1, 0.3, 2.0], "RPBE": [-4.1, -1.3, 0.6], "range": [2.0, 1.6, 1.4], "range_without_RPBE": [0.0, 0.0, 0.0]}}}, "in_rev-vdW-DF2": {"apart": {"Mo(N(CH3)2)4(NH)*": "Mo to 4 Mo; N to 1 Mo (×4); H to 1 Mo", "Mo(N(CH3)2)3(NH)*": "Mo to 4 Mo; N to 1 Mo (×3)", "N(CH3)2*": "N to 2 Mo"}, "along_the_path": {"before": {"eV_against_the_top_on_the_structures_mesh": -0.3, "parting_Mo1–N15_Å": 2.48, "bonded": "Mo to 4 Mo; N to 1 Mo (×4); H to 1 Mo"}, "top": {"eV_against_the_top_on_the_structures_mesh": 0.0, "parting_Mo1–N15_Å": 3.47, "bonded": "Mo to 4 Mo; N to 1 Mo (×4); H to 1 Mo"}, "after": {"eV_against_the_top_on_the_structures_mesh": -0.21, "parting_Mo1–N15_Å": 3.85, "bonded": "Mo to 4 Mo; N to 1 Mo (×3); N to 2 Mo"}}, "at_the_top": {"bonds_to_the_slab_Å": {"Mo1–Mo(s)": [2.77, 2.9, 2.93, 3.1], "N6–Mo(s)": [2.18], "N15–Mo(s)": [2.12], "H17–Mo(s)": [2.17], "N33–Mo(s)": [2.19], "N38–Mo(s)": [2.0]}, "own_bonds_Å": {"Mo1–N6": 2.14, "C2–N6": 1.47, "N6–C7": 1.48, "C11–N15": 1.47, "N15–C16": 1.45, "Mo1–N24": 2.05, "C20–N24": 1.46, "N24–C25": 1.46, "Mo1–N33": 2.34, "C29–N33": 1.47, "N33–C34": 1.47, "Mo1–N38": 1.9}, "bader_charge_e": -1.24, "bader_charges_e": {"Mo1": 1.43, "C2": 0.29, "N6": -1.07, "C7": 0.3, "C11": 0.31, "N15": -1.07, "C16": 0.33, "C20": 0.34, "N24": -1.02, "C25": 0.34, "C29": 0.29, "N33": -1.07, "C34": 0.32, "N38": -1.11}, "work_function_eV": {"clean": 4.16, "with_it": 3.35}, "d_band_centre_of_the_bonded_atoms_when_clean_eV": -0.3, "largest_move_of_a_slab_atom_Å": 0.16, "wavenumbers_cm-1": "115i 64 73 95 110 115 123 130 149 154 158 174 185 190 201 226 236 246 255 260 264 267 272 279 287 308 313 322 328 335 347 358 388 398 459 487 505 524 526 534 536 584 664 822 893 907 910 931 987 992 1010 1016 1045 1051 1055 1057 1079 1086 1093 1097 1103 1106 1112 1119 1170 1181 1183 1198 1328 1355 1361 1373 1375 1383 1387 1394 1398 1402 1407 1412 1419 1420 1426 1429 1432 1435 1439 1442 1450 1452 1455 1469 2692 2742 2768 2807 2827 2838 2842 2849 2851 2855 2875 2878 2885 2891 2896 2915 2927 2928 3026 3044 3065 3084 3094 3102 3345", "structure_Å": "Mo1 0.00 0.00 1.85; C2 0.99 2.91 2.59; H3 0.82 3.99 2.39; H4 1.96 2.64 2.16; H5 1.03 2.76 3.68; N6 -0.10 2.14 1.98; C7 -1.33 2.65 2.60; H8 -2.22 2.12 2.25; H9 -1.27 2.56 3.70; H10 -1.44 3.74 2.36; C11 -1.41 -3.39 2.61; H12 -2.20 -2.72 2.26; H13 -1.85 -4.39 2.80; H14 -1.04 -3.01 3.59; N15 -0.31 -3.45 1.65; C16 0.70 -4.34 2.20; H17 1.71 -4.22 1.74; H18 0.41 -5.42 2.12; H19 0.88 -4.14 3.28; C20 -1.31 -0.55 4.64; H21 -1.77 0.39 5.02; H22 -1.07 -1.16 5.54; H23 -2.06 -1.10 4.07; N24 -0.10 -0.29 3.88; C25 0.88 0.24 4.82; H26 1.15 -0.52 5.58; H27 1.78 0.57 4.31; H28 0.46 1.11 5.38; C29 3.45 0.67 2.40; H30 3.46 0.86 3.49; H31 3.42 1.68 1.93; H32 4.41 0.19 2.15; N33 2.33 -0.19 1.99; C34 2.60 -1.48 2.65; H35 1.79 -2.18 2.46; H36 2.71 -1.34 3.74; H37 3.55 -1.93 2.28; N38 -1.89 -0.19 1.79; H39 -2.66 -0.24 2.47; Mo(s) 2.08 -0.23 -0.19; Mo(s) -2.05 -0.21 -0.20; Mo(s) -0.01 1.89 -0.19; Mo(s) 0.00 -2.37 -0.15; Mo(s) 2.14 -4.47 -0.37"}}, "notes": ["Whatever has over nine atoms other than H is in a wider cell than the rest. Each energy is taken against its own cell's clean slab."], "run_times": ["a search for a fragment's poses with the learned potential PET-MAD (201 atoms): 1,843 s on 16 vCPUs (AMD EPYC).", "a search for a step's saddles with the learned potential PET-MAD (201 atoms): 4,454 s on 16 vCPUs (AMD EPYC).", "rev-vdW-DF2 search for a saddle and its ends in our DFT code, with the learned potential PET-MAD choosing the steps (201 atoms): 6,379 s on 16 vCPUs (Intel Xeon).", "rev-vdW-DF2 relaxation of a slab in our DFT code (162 atoms): 446 s on 16 vCPUs (Intel Xeon).", "rev-vdW-DF2 single point on a slab in our DFT code, with a search for lower electronic states, 3 runs (162 to 201 atoms): 199 to 1,535 s each on 16 vCPUs (AMD EPYC, Intel Xeon).", "r²SCAN+rVV10 single point on a slab in our DFT code, with a search for lower electronic states, 2 runs (162 to 201 atoms): 519 to 930 s each on 16 vCPUs (Intel Xeon).", "optB88-vdW single point on a slab in our DFT code, with a search for lower electronic states, 2 runs (162 to 201 atoms): 121 to 310 s each on 16 vCPUs (AMD EPYC, Intel Xeon).", "RPBE single point on a slab in our DFT code, with a search for lower electronic states, 2 runs (162 to 201 atoms): 101 to 123 s each on 16 vCPUs (AMD EPYC, Intel Xeon).", "searches for saddles and their ends with a learned potential, and not DFT (201 atoms): 30 s on one shared H100.", "rev-vdW-DF2 force constants of an adsorbate by finite differences in our DFT code, 7 runs (201 atoms): 2,167 to 2,936 s each on 16 vCPUs (AMD EPYC, Intel Xeon)."]}